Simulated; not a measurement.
{"formula": "CuI", "space_group": "F-43m", "property": "sound speeds, the Debye temperature, and rough estimates of the thermal conductivity", "method": {"name": "Christoffel's equation for sound, starting from the crystal as relaxed in SCAN", "program": "VASP 6.6.1", "run_in": "SCAN", "by_quantity": ["Debye temperature, longitudinal speed of sound, transverse speed of sound: SCAN, from the elastic constants"], "in_general": "The elastic constants, from strained cells in the ground state's own method, give the speeds and the Debye temperature. Cahill's model gives the conductivity of a glass, and Slack's formula a rough one for the crystal, with no scattering calculated and the anharmonicity guessed from Poisson's ratio. In our test on 51 measured crystals, with r²SCAN's elastic constants, Slack's was typically off by a factor of 2.6, either way. The ground state's own program gives the stresses. Our own scripts fit the elastic constants to them, and apply the published formulas."}, "values": {"longitudinal_sound_speed_of_a_polycrystal_in_km/s": 3.34, "shear_sound_speed_of_a_polycrystal_in_km/s": 1.68, "Debye_mean_of_the_sound_speeds_in_km/s": 1.86, "highest_sound_speed_in_any_direction_in_km/s": 3.59, "lowest_sound_speed_in_any_direction_in_km/s": 1.28, "acoustic_impedance_of_a_polycrystal_in_MRayl": 19.6, "Debye_temperature_from_the_elastic_constants_in_K": 185, "least_lattice_thermal_conductivity_at_300_K_by_Cahill's_model_in_W/(m_K)": 0.4, "lattice_thermal_conductivity_at_300_K_by_Slack's_formula_in_W/(m_K)": 3.0}, "structure": {"cell": {"a": 6.001}, "sites": [["Cu", "4a", 0, 0, 0], ["I", "4c", 0.25, 0.25, 0.25]], "relaxed_in": "SCAN", "starting_structure": "a measured one from the Crystallography Open Database"}, "notes_on_the_results": {"notes": ["Sound, from the elastic constants by VASP's SCAN: in a polycrystal 3.34 km/s lengthwise and 1.68 in shear, from a bulk modulus of 43.3 GPa, a shear modulus of 16.6 GPa and a density of 5.85 g/cm³. Its acoustic impedance is 19.6 MRayl.", "The three waves' speeds in km/s are 3.09, 2.03 and 2.03 along a. Over all directions they range from 1.28 to 3.59.", "Debye temperature: 185 K, from a mean speed of 1.86 km/s, which is over the single crystal's directions and weights the slowest waves most.", "Cahill's model gives 0.40 W/(m K) at 300 K for the conductivity that its lattice would have as a glass, which is roughly the least that it could have.", "Slack's formula gives 3 W/(m K) at 300 K, for 2 atoms in the primitive cell and a Grüneisen parameter of 1.97, which is only guessed from Poisson's ratio, 0.33. No scattering of phonons was calculated."]}, "run_times": {"this_calculation": ["The learned potential PET-OMat, finite-difference Hessian to precondition DFT's relaxation, 2 runs (2 atoms): 14 s each on 4 vCPUs (AMD EPYC).", "VASP, SCAN relaxation in a fixed cell for the elastic constants, 2 runs (2 atoms, 7×7×7 k-mesh): 2.6 min (2 steps) and 6.9 min (3 steps) on 4 vCPUs (AMD EPYC).", "Together these used 40 vCPU-minutes."]}}